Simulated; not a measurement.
{"formula": "SrPtTeO6", "space_group": "P312", "property": "lattice thermal conductivity", "of": {"temperature_K": 300}, "method": {"name": "the phonons' Boltzmann equation with three-phonon, four-phonon and isotope scattering, and wave-like tunnelling between branches, on forces from r²SCAN", "program": "The DFT code, phono3py 4.13 and FourPhonon 1.3, with our own scripts for the force constants", "known_error": "In our test of r²SCAN near 300 K on 44 crystals that are bonded in three dimensions, it lay typically 13% above single crystals' measured values and 50% above polycrystals', and one in ten was off by a factor of 2."}, "notes": ["The crystal is taken as perfectly ordered, and any mixing of its elements on one kind of site, as in a solid solution, would usually lower the conductivity, and greatly if their masses differ widely.", "The conductivity is a mean over directions, for the perfect lattice as it is at 0 K, whether or not that survives to this temperature.", "The force constants were fitted to the forces in 158 randomly displaced supercells, with Born charges found by perturbation theory with r²SCAN.", "The strongest bonds set the cubic forces' share, which says little of a loosely held atom.", "The carriers' medians are weighted by the heat that each mode carries, and that of the free path needn't be the product of the other two. These medians follow whichever modes still carry the heat, so more scattering can raise them.", "The carriers' speed along a direction is only its part that way, and the figures that name no direction are of the mean.", "Branches are counted from the lowest at each wavevector.", "The phonons' mesh has 1,089 wavevectors, and a listed mode's share of the heat is that of all its equivalent wavevectors together. The modes nearest Γ also stand for the longer waves that the mesh misses, so their shares, and those of the lowest frequencies, depend on the mesh.", "Tunnelling between branches is in the conductivity, and is left out of the shares of the heat and of the medians.", "The grains' walls are taken to scatter every phonon. The values by axis within one grain include tunnelling.", "Wavevectors q are in the reciprocal axes of the conventional cell.", "The values leave out spin–orbit coupling.", "The remaining notes are on the crystal's structure and ground state.", "In our tests on compounds of Rh, Ir, Pd, Pt or Au with oxygen or a halogen, the gap in r²SCAN was typically 30 to 50% narrower than HSE06's, which may itself be too wide."], "structure": {"cell": {"a": 5.232, "c": 5.404}, "sites": [["Sr", "1a", 0, 0, 0], ["Pt", "1d", "1/3", "2/3", 0.5], ["Te", "1f", "2/3", "1/3", 0.5], ["O", "6l", 0.3734, 0.01, 0.6998]], "relaxed_in": "r²SCAN", "starting_structure": "a calculated one, made by putting other elements into a structure from the Materials Project or the Crystallography Open Database and relaxing it with the learned potential PET-OMat"}, "values": {"conductivity_W_per_m_K": 9.9, "conductivity_by_axis_W_per_m_K": {"a": 13, "b": 13, "c": 4.4}, "isotopically_pure_conductivity_W_per_m_K": 10, "conductivity_in_100_nm_grains_W_per_m_K": 6.5, "conductivity_by_axis_within_one_100_nm_grain_W_per_m_K": {"a": 8.3, "b": 8.3, "c": 2.8}, "frequency_below_which_heat_is_carried_in_100_nm_grains_cm-1": {"50%": 81, "90%": 209}, "percent_of_heat_by_the_lowest_three_branches_in_100_nm_grains": 73, "lattice_thermal_diffusivity_mm2_per_s": 4.6, "isochoric_heat_capacity_MJ_per_m3_K": 2.15, "heat_carriers": {"median_free_path_nm": 37, "median_speed_km_per_s": 2.6, "median_lifetime_ps": 15, "percent_of_heat_capacity_that_carries_half_the_heat": 2.4}, "heat_carriers_along_the_best_direction": {"median_speed_km_per_s": 2.1, "median_lifetime_ps": 15, "percent_of_heat_capacity_that_carries_half_the_heat": 1.5}, "heat_carriers_along_the_worst_direction": {"median_speed_km_per_s": 1.4, "median_lifetime_ps": 18, "percent_of_heat_capacity_that_carries_half_the_heat": 0.75}, "frequency_below_which_heat_is_carried_cm-1": {"50%": 73, "90%": 171}, "percent_of_heat_by_frequency_cm-1": {"0 to 25": 4, "25 to 50": 24, "50 to 75": 26, "75 to 100": 20, "100 to 125": 8, "125 to 150": 3, "150 to 175": 5, "175 to 200": 1, "200 to 225": 3, "over 225": 5}, "percent_of_heat_by_branch": {"1": 19, "2": 26, "3": 37, "4": 1, "5": 3, "6": 2, "7 to 27": 13}, "modes_that_carry_the_most_heat": [{"branch": 3, "at": "q = (1/11, 0, 0)", "equivalent_wavevectors": 6, "frequency_cm-1": 40, "speed_km_per_s": 5.8, "lifetime_ps": 67, "percent_of_heat": 7.1}, {"branch": 3, "at": "q = (1/11, 0, 1/9)", "equivalent_wavevectors": 12, "frequency_cm-1": 47, "speed_km_per_s": 5.1, "lifetime_ps": 20, "percent_of_heat": 3.0}, {"branch": 3, "at": "q = (1/11, 1/11, 0)", "equivalent_wavevectors": 6, "frequency_cm-1": 67, "speed_km_per_s": 5.5, "lifetime_ps": 33, "percent_of_heat": 2.4}, {"branch": 3, "at": "q = (2/11, 0, 1/9)", "equivalent_wavevectors": 12, "frequency_cm-1": 80, "speed_km_per_s": 5.1, "lifetime_ps": 19, "percent_of_heat": 2.2}, {"branch": 1, "at": "q = (1/11, 0, 1/9)", "equivalent_wavevectors": 12, "frequency_cm-1": 25, "speed_km_per_s": 2.7, "lifetime_ps": 48, "percent_of_heat": 2.0}, {"branch": 2, "at": "q = (1/11, 0, 1/9)", "equivalent_wavevectors": 12, "frequency_cm-1": 26, "speed_km_per_s": 2.7, "lifetime_ps": 47, "percent_of_heat": 2.0}, {"branch": 3, "at": "q = (2/11, 0, 0)", "equivalent_wavevectors": 6, "frequency_cm-1": 78, "speed_km_per_s": 5.5, "lifetime_ps": 27, "percent_of_heat": 1.9}, {"branch": 3, "at": "q = (0, 0, 1/9)", "equivalent_wavevectors": 2, "frequency_cm-1": 28, "speed_km_per_s": 4.0, "lifetime_ps": 90, "percent_of_heat": 1.7}], "heat_capacity_weighted_anharmonic_linewidth_percent_of_frequency": 0.77, "cubic_forces_at_classical_thermal_displacements_percent_of_harmonic": 13, "four_phonon_percent_of_heat_carrying_phonons_scattering": 5, "tunnelling_percent_of_conductivity": 1}, "ground_state": {"method": "r²SCAN", "program": "dft", "energy_above_hull_meV_per_atom": 0, "magnetic_order": "none"}, "notes_on_the_results": {"notes": ["The conductivity would be 5% higher without four-phonon scattering, and 1% higher in the relaxation-time approximation.", "Our own correction for the longest sound waves, which phono3py's mesh samples poorly, gives 8% of the conductivity.", "By the fitted force constants, the lowest optical mode at Γ is 126 cm⁻¹, moving the atoms mostly perpendicular to c, with 82% of its kinetic energy on Sr; and the lowest mode of the waves that double the cell, at A, is 57 cm⁻¹, moving the atoms mostly perpendicular to c, with 48% of its kinetic energy on Pt, 30% on Te and 23% on O. A mode can be low because its atoms are heavy, so these shares needn't show which atom is held most loosely.", "A separate calculation of its harmonic spectrum, by frozen waves, found no imaginary mode at its own wavevectors."]}, "run_times": {"this_property": ["Drawing of randomly displaced supercells: 1 s on 4 vCPUs (Intel Xeon).", "r²SCAN single point, 160 runs: from 7 s (27 atoms, 2×2×2 k-mesh) to 38 s (45 atoms, 9 k-points) on 4 vCPUs (AMD EPYC), summing to 51 min.", "r²SCAN single point, 2 runs (45 atoms, 12 k-points): 13 s each on 16 vCPUs (AMD EPYC).", "r²SCAN DFPT permittivity and Born charges with their ground state (9 atoms, 5×5×5 k-mesh, further k-points of its own for the field's response): 9 s on 16 vCPUs (AMD EPYC).", "phono3py and FourPhonon, phonon Boltzmann transport with three-phonon scattering and randomly sampled four-phonon processes, after a fit of force constants to given forces (9 atoms, 1,089 three-phonon q-points): 5.3 min on 16 vCPUs (Intel Xeon).", "Together these used 5.0 vCPU-hours."]}}